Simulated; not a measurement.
{"formula": "ScMgPdPt", "space_group": "F-43m", "property": "plasma frequency and Fermi velocity", "method": {"name": "r²SCAN", "program": "The DFT code and BoltzTraP2 26.3.1", "known_error": "In our tests on 28 metals, its plasma frequencies missed the measured ones by 13% in the median and were mostly too high, most of all in the magnets Fe and FeSn, at 1.7 and 2.6 times the measured."}, "notes": ["BoltzTraP2 interpolated the bands from 120 irreducible k-points. The sums over the Fermi surface are at 300 K, without spin–orbit coupling. The plasma frequency is Drude's, unscreened. All electrons are taken to have one mean free path λ, which isn't calculated. Correlations that make electrons heavier are left out."], "values": {"plasma_frequency_eV": 6.35, "rms_fermi_velocity_1e5_m_per_s": 6.73, "resistivity_times_mean_free_path_1e-16_ohm_m2": 9.02}, "structure": {"cell": {"a": 6.441}, "sites": [["Sc", "4a", 0, 0, 0], ["Mg", "4b", 0.5, 0.5, 0.5], ["Pd", "4c", 0.25, 0.25, 0.25], ["Pt", "4d", 0.75, 0.75, 0.75]], "relaxed_in": "r²SCAN", "starting_structure": "a calculated one from the Open Quantum Materials Database"}, "ground_state": {"method": "r²SCAN", "program": "dft", "energy_above_hull_meV_per_atom": 8, "magnetic_order": "none"}, "notes_on_the_results": {"notes": ["On their own k-mesh, these sums have 0.57 states per eV and atom at the Fermi level."]}, "run_times": {"this_property": ["r²SCAN single point with band energies, 3 runs (4 atoms, 9×9×9 k-mesh): from 7 s (bands at 47 k-points) to 18 s (bands at 320 k-points) on 4 vCPUs (AMD EPYC), summing to 33 s.", "BoltzTraP2, band interpolation and Boltzmann transport, 2 runs (4 atoms, 3 bands): 9 s (47 irreducible k-points) and 9 s (120 irreducible k-points) on 4 vCPUs (AMD EPYC).", "Together these used 3.4 vCPU-minutes."]}}